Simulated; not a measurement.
{"material": "Pnma NiSi(011) on R-3m Bi(01-12)", "family": "joints between two conductors", "design": {"substrate": "Bi", "film": "NiSi", "fit": 1}, "method": "One abrupt interface between two stoichiometric slabs in vacuum, at 0 K, with the film strained to the substrate. Indices are on the axes of each space group's standard setting. Each crystal was relaxed beforehand in r²SCAN+rVV10 in VASP. The learned potential PET-MAD ranked its faces and endings, and with D3 chose the arrangement, and but for magnetic metals and some other magnets set the film's thinning and inner displacements and each slab's far face, which DFT holds as they are. r²SCAN+rVV10 in our DFT code (PAW, 480 eV, dipole correction) relaxed up to 6 Å on each side of the interface, and the same atoms of each slab alone, for up to three pairs of endings. The values are those of the pair with the highest work of separation less the cost of its two cuts, which is the potential's less what the bare slabs gain in DFT.", "check_against_measurements": {"summary": "The works were compared with published values for 30 pairs. The 6 pairs of solid elements, whose values rest on estimated surface energies, were 0.27 J/m² off (root mean square), but the 24 of a metal on a carbide, nitride or boride, mostly measured as liquid drops and then raised by 28% (the median by which the solid metals' calculated surface energies exceed their liquids' measured surface tensions), were 1.3 J/m² too high on average, and their differences hardly beat predicting none (1.15 against 1.26 J/m²). The work functions of 41 faces, nearly all of elements, were 0.31 eV off, and 0.11 eV too low on average. Works between other compounds, and the distance, are unchecked. About a fifth of the library was added after this comparison: most of its magnets, ordered alloys and semimetals, every crystal of over 24 atoms, and those with Pr, Nd or a noble gas.", "properties": {"work of separation": {"bar": "missed, with an error in a change of 1.18 J/m², against a bar of 0.45 and 1.44 for predicting no change", "least_change_taken_as_resolved": "1.45 J/m²"}, "contact potential": {"bar": "missed, with an error in a change of 0.41 eV, against a bar of 0.30 and 0.82 for predicting no change", "least_change_taken_as_resolved": "0.45 eV"}}}, "warnings": ["So thin a slab of Bi(01-12) tends to pair its four planes into two bilayers, and then lacks the bulk's interior.", "Nothing tests how far the two crystals would react in time, or whether this interface could be grown. Other faces, endings or oxygen contents can give very different values."], "caution": "Some of these results are doubtful; see the notes after them.", "substrate": {"formula": "Bi", "space_group": "R-3m", "lattice_lengths_A": [4.524, 4.524, 12.052], "face": "(01-12)", "cells_in_the_ending": 1, "outer_planes_before_relaxing": "Bi₂, Bi₂ at 3.4 Å", "bare_work_function_eV": 4.08}, "film": {"formula": "NiSi", "space_group": "Pnma", "lattice_lengths_A": [5.109, 3.329, 5.567], "face": "(011)", "cells_in_the_ending": 1, "outer_planes_before_relaxing": "Si₂, Ni₂ at 0.8 Å, Ni₂ at 1.1 Å, Si₂ at 1.9 Å", "on_the_relaxed_bare_face": "each element's outermost atom lies at a depth of 0.0 Å for Si and 0.8 Å for Ni", "note": "The lattice lengths are the unstrained crystal's, and the bare levels the strained film's.", "bare_work_function_eV": 4.84}, "fit": "4 cells of NiSi(011) on 6 of Bi(01-12), with [01-1] along [20-2-1], in 130.1 Å² and 208 atoms; the film is strained by +2.9% and −4.6% in the plane and +1.7% along its normal", "values": {"work_of_separation_J_per_m2": 1.32, "shortest_distance_across_A": 2.65, "contact_potential_eV": 0.76}, "standard_errors": {"contact_potential_eV": 0.1}, "definitions": {"work_of_separation_J_per_m2": "The energy to part the interface into two relaxed slabs, with the film still strained.", "shortest_distance_across_A": "The shortest distance between an atom of the substrate and one of the film.", "contact_potential_eV": "The film's work function less the substrate's, on the bare faces that join.", "standard_errors": "Rough allowances for tied endings, a field in a slab, charge in r²SCAN's bands or a semimetal's gap on the k-mesh. They aren't statistical, and leave out the method's own error."}, "search": ["the learned potential PET-MAD, with D3's dispersion, relaxed 32 placings, and has a work of separation of 1.24 J/m² for this one", "Bi ends, before relaxing and in one cell of its face, in Bi₂, Bi₂ at 3.4 Å", "NiSi ends, before relaxing and in one cell of its face, in Si₂, Ni₂ at 0.8 Å, Ni₂ at 1.1 Å, Si₂ at 1.9 Å"], "other_endings": [], "bonding": "shortest distance across 2.65 Å (Ni–Bi, the film's atom first); contacts within 1.17 times their covalent radii and 0.7 Å of both atoms' shortest: Ni–Bi 6.9 per nm² at 2.65–3.10 Å, Si–Bi 8.5 per nm² at 2.68–3.03 Å", "structure": {"cell_A": [[4.524, 4.792, 0.0], [-13.571, 14.375, 0.0], [0.0, 0.0, 38.4]], "symbols": "Bi Bi Bi Bi Bi Bi Bi Bi Bi Bi Bi Bi Bi Bi Bi Bi Bi Bi Bi Bi Bi Bi Bi Bi Bi Bi Bi Bi Bi Bi Bi Bi Bi Bi Bi Bi Bi Bi Bi Bi Bi Bi Bi Bi Bi Bi Bi Bi Si Si Ni Ni Ni Ni Si Si Si Si Ni Ni Ni Ni Si Si Si Si Ni Ni Ni Ni Si Si Si Si Ni Ni Ni Ni Si Si Si Si Ni Ni Ni Ni Si Si Si Si Ni Ni Ni Ni Si Si Si Si Ni Ni Ni Ni Si Si Si Si Ni Ni Ni Ni Si Si Si Si Ni Ni Ni Ni Si Si Si Si Ni Ni Ni Ni Si Si Si Si Ni Ni Ni Ni Si Si Si Si Ni Ni Ni Ni Si Si Si Si Ni Ni Ni Ni Si Si Si Si Ni Ni Ni Ni Si Si Si Si Ni Ni Ni Ni Si Si Si Si Ni Ni Ni Ni Si Si Si Si Ni Ni Ni Ni Si Si Si Si Ni Ni Ni Ni Si Si Si Si Ni Ni Ni Ni Si Si Si Si Ni Ni Ni Ni Si Si", "substrate_atoms": 48, "positions_from_the_learned_potential_A": [[-9.06, 12.61, 6.56], [-6.79, 9.84, 6.63], [-6.79, 10.13, 9.68], [-9.05, 12.19, 9.64], [-4.49, 12.48, 12.96], [-6.75, 9.7, 12.89], [-6.35, 10.21, 16.0], [-8.68, 12.2, 16.19], [-9.06, 17.4, 6.56], [-6.79, 14.63, 6.63], [-6.79, 14.93, 9.68], [-9.05, 16.98, 9.64], [-9.11, 12.53, 12.98], [-6.8, 14.49, 12.86], [-6.46, 14.88, 15.99], [-8.19, 17.8, 16.93], [-4.53, 7.82, 6.56], [-2.27, 5.05, 6.63], [-2.27, 5.34, 9.68], [-4.53, 7.4, 9.64], [-0.1, 7.76, 12.81], [-2.36, 4.95, 13.06], [-2.06, 4.52, 16.21], [-3.69, 8.06, 16.98], [-4.53, 12.61, 6.56], [-2.27, 9.84, 6.63], [-2.27, 10.13, 9.68], [-4.53, 12.19, 9.64], [-4.47, 7.72, 12.94], [-2.31, 9.78, 13.14], [-1.51, 10.56, 16.9], [-4.34, 12.66, 16.27], [-0.01, 3.03, 6.56], [-11.32, 14.63, 6.63], [-11.32, 14.93, 9.68], [-0.01, 2.61, 9.64], [-8.98, 17.27, 13.04], [-11.35, 14.56, 13.05], [-10.4, 15.34, 17.01], [-0.01, 2.17, 15.95], [-0.01, 7.82, 6.56], [2.25, 5.05, 6.63], [2.25, 5.34, 9.68], [-0.01, 7.4, 9.64], [-0.05, 2.95, 12.78], [2.29, 4.86, 12.95], [2.12, 5.03, 16.09], [-0.24, 6.96, 15.97], [-2.93, 9.61, 31.84], [-4.63, 6.6, 31.83], [-2.16, 11.64, 31.06], [-6.07, 11.03, 31.13], [-4.76, 8.74, 30.85], [-0.91, 9.43, 30.83], [-4.1, 10.86, 30.08], [-6.82, 8.97, 30.09], [-1.73, 10.7, 29.07], [-3.55, 7.83, 29.08], [-5.6, 8.03, 28.28], [-4.95, 12.15, 28.28], [-3.63, 9.97, 27.94], [-4.26, 5.82, 27.94], [-2.95, 12.06, 27.14], [-5.68, 10.17, 27.15], [-5.07, 7.19, 26.21], [-2.34, 9.08, 26.2], [-4.39, 9.3, 25.39], [-3.75, 13.44, 25.4], [-2.43, 11.22, 25.06], [-3.08, 7.08, 25.05], [-6.28, 8.53, 24.25], [-4.49, 11.44, 24.26], [-3.88, 8.47, 23.32], [-1.14, 10.36, 23.31], [-3.19, 10.57, 22.51], [-7.08, 9.91, 22.48], [-5.75, 7.71, 22.18], [-1.89, 8.36, 22.19], [-5.07, 9.82, 21.38], [-3.28, 12.69, 21.33], [-2.67, 9.7, 20.42], [-4.48, 6.81, 20.41], [-6.52, 7.02, 19.56], [-5.85, 11.14, 19.62], [-4.59, 8.93, 19.35], [-0.71, 9.58, 19.3], [-3.83, 10.96, 18.54], [-6.65, 9.2, 18.56], [-6.32, 13.2, 31.84], [-8.02, 10.19, 31.83], [-5.55, 15.24, 31.06], [-9.46, 14.62, 31.13], [-8.15, 12.33, 30.85], [-4.3, 13.02, 30.83], [-7.49, 14.45, 30.08], [-10.21, 12.56, 30.09], [-5.12, 14.29, 29.07], [-6.94, 11.43, 29.08], [-9.0, 11.62, 28.28], [-8.34, 15.74, 28.28], [-7.02, 13.56, 27.94], [-7.65, 9.41, 27.94], [-6.35, 15.66, 27.14], [-9.08, 13.77, 27.15], [-8.47, 10.79, 26.21], [-5.73, 12.67, 26.2], [-7.79, 12.89, 25.39], [-7.14, 17.03, 25.4], [-5.83, 14.82, 25.06], [-6.47, 10.67, 25.05], [-9.67, 12.13, 24.25], [-7.88, 15.03, 24.26], [-7.26, 12.06, 23.31], [-4.53, 13.95, 23.29], [-6.58, 14.16, 22.47], [-10.46, 13.51, 22.52], [-9.12, 11.31, 22.17], [-5.26, 11.96, 22.17], [-8.48, 13.42, 21.34], [-6.67, 16.31, 21.4], [-6.06, 13.29, 20.36], [-7.87, 10.4, 20.35], [-9.94, 10.65, 19.66], [-9.29, 14.76, 19.54], [-8.0, 12.52, 19.33], [-4.09, 13.14, 19.25], [-7.23, 14.6, 18.59], [-10.07, 12.78, 18.58], [-9.71, 16.79, 31.84], [-11.41, 13.79, 31.83], [-8.95, 18.83, 31.06], [0.71, 3.84, 31.13], [-11.55, 15.92, 30.85], [-7.69, 16.61, 30.83], [2.69, 3.67, 30.08], [-0.03, 1.78, 30.09], [-8.52, 17.89, 29.07], [-10.33, 15.02, 29.08], [-12.39, 15.21, 28.28], [1.84, 4.96, 28.28], [-10.41, 17.15, 27.94], [-11.05, 13.0, 27.94], [3.83, 4.88, 27.14], [1.1, 2.99, 27.15], [-11.86, 14.38, 26.21], [-9.12, 16.27, 26.2], [-11.18, 16.48, 25.39], [3.04, 6.25, 25.4], [-9.22, 18.41, 25.06], [-9.86, 14.27, 25.05], [0.51, 1.34, 24.25], [2.29, 4.25, 24.26], [-10.65, 15.65, 23.32], [-7.91, 17.54, 23.31], [-9.97, 17.75, 22.53], [-0.28, 2.73, 22.49], [-12.52, 14.89, 22.2], [-8.66, 15.55, 22.18], [1.73, 2.62, 21.4], [3.53, 5.5, 21.38], [-9.46, 16.91, 20.42], [-11.26, 14.02, 20.42], [-13.31, 14.21, 19.57], [0.92, 3.95, 19.67], [-11.36, 16.14, 19.36], [-7.49, 16.78, 19.34], [2.92, 3.8, 18.53], [0.13, 2.02, 18.64], [0.47, 6.01, 31.84], [-1.23, 3.0, 31.83], [1.23, 8.05, 31.06], [-2.68, 7.43, 31.13], [-1.37, 5.14, 30.85], [2.49, 5.83, 30.83], [-0.71, 7.26, 30.08], [-3.42, 5.37, 30.09], [1.66, 7.11, 29.07], [-0.16, 4.24, 29.08], [-2.21, 4.43, 28.28], [-1.55, 8.56, 28.28], [-0.23, 6.37, 27.94], [-0.87, 2.22, 27.94], [0.44, 8.47, 27.14], [-2.29, 6.58, 27.15], [-1.68, 3.6, 26.21], [1.05, 5.49, 26.2], [-1.0, 5.7, 25.39], [-0.36, 9.84, 25.4], [0.96, 7.63, 25.06], [0.32, 3.49, 25.05], [-2.88, 4.94, 24.25], [-1.1, 7.85, 24.26], [-0.47, 4.88, 23.31], [2.26, 6.77, 23.3], [0.2, 6.98, 22.48], [-3.68, 6.33, 22.52], [-2.35, 4.13, 22.17], [1.53, 4.78, 22.17], [-1.71, 6.25, 21.36], [0.1, 9.13, 21.39], [0.69, 6.1, 20.38], [-1.1, 3.21, 20.38], [-3.16, 3.45, 19.66], [-2.51, 7.56, 19.54], [-1.24, 5.32, 19.37], [2.68, 5.94, 19.35], [-0.44, 7.41, 18.6], [-3.28, 5.57, 18.52]], "relaxed_positions_A": [[-9.06, 12.61, 6.56], [-6.79, 9.84, 6.63], [-6.79, 10.13, 9.68], [-9.05, 12.19, 9.64], [-4.54, 12.47, 12.93], [-6.8, 9.69, 12.86], [-6.42, 10.14, 16.01], [-8.8, 12.05, 16.13], [-9.06, 17.4, 6.56], [-6.79, 14.63, 6.63], [-6.79, 14.93, 9.68], [-9.05, 16.98, 9.64], [-9.13, 12.51, 12.95], [-6.84, 14.48, 12.83], [-6.6, 14.8, 16.02], [-8.06, 17.88, 16.99], [-4.53, 7.82, 6.56], [-2.27, 5.05, 6.63], [-2.27, 5.34, 9.68], [-4.53, 7.4, 9.64], [-0.1, 7.7, 12.8], [-2.36, 4.92, 12.96], [-2.11, 4.59, 16.15], [-3.66, 8.11, 17.04], [-4.53, 12.61, 6.56], [-2.27, 9.84, 6.63], [-2.27, 10.13, 9.68], [-4.53, 12.19, 9.64], [-4.51, 7.71, 12.93], [-2.3, 9.76, 12.96], [-1.45, 10.61, 16.96], [-4.47, 12.56, 16.29], [-0.01, 3.03, 6.56], [-11.32, 14.63, 6.63], [-11.32, 14.93, 9.68], [-0.01, 2.61, 9.64], [-9.0, 17.26, 12.94], [-11.38, 14.56, 12.98], [-10.32, 15.44, 17.1], [-0.09, 2.23, 16.0], [-0.01, 7.82, 6.56], [2.25, 5.05, 6.63], [2.25, 5.34, 9.68], [-0.01, 7.4, 9.64], [-0.06, 2.92, 12.77], [2.25, 4.86, 12.93], [2.12, 5.04, 16.09], [-0.24, 6.98, 16.01], [-2.92, 9.61, 31.91], [-4.62, 6.6, 31.91], [-2.16, 11.64, 31.14], [-6.07, 11.03, 31.2], [-4.76, 8.74, 30.92], [-0.9, 9.43, 30.91], [-4.1, 10.86, 30.16], [-6.81, 8.97, 30.17], [-1.73, 10.7, 29.14], [-3.54, 7.83, 29.16], [-5.6, 8.03, 28.35], [-4.94, 12.15, 28.36], [-3.62, 9.97, 28.02], [-4.26, 5.82, 28.02], [-2.95, 12.06, 27.22], [-5.68, 10.17, 27.23], [-5.07, 7.19, 26.28], [-2.33, 9.08, 26.28], [-4.39, 9.3, 25.47], [-3.75, 13.44, 25.48], [-2.43, 11.22, 25.14], [-3.07, 7.08, 25.13], [-6.27, 8.53, 24.32], [-4.49, 11.44, 24.33], [-3.87, 8.48, 23.37], [-1.12, 10.36, 23.37], [-3.17, 10.58, 22.57], [-7.07, 9.92, 22.54], [-5.75, 7.71, 22.23], [-1.87, 8.37, 22.24], [-5.06, 9.83, 21.44], [-3.26, 12.68, 21.36], [-2.66, 9.73, 20.46], [-4.46, 6.81, 20.45], [-6.5, 7.05, 19.58], [-5.84, 11.15, 19.69], [-4.58, 8.95, 19.41], [-0.68, 9.6, 19.35], [-3.83, 10.98, 18.57], [-6.64, 9.23, 18.59], [-6.32, 13.2, 31.91], [-8.02, 10.19, 31.91], [-5.55, 15.24, 31.14], [-9.46, 14.62, 31.2], [-8.15, 12.33, 30.92], [-4.29, 13.02, 30.91], [-7.49, 14.45, 30.16], [-10.2, 12.56, 30.17], [-5.12, 14.29, 29.14], [-6.94, 11.43, 29.16], [-8.99, 11.62, 28.35], [-8.33, 15.75, 28.36], [-7.01, 13.56, 28.02], [-7.65, 9.41, 28.02], [-6.34, 15.66, 27.22], [-9.07, 13.77, 27.23], [-8.46, 10.79, 26.28], [-5.73, 12.67, 26.28], [-7.78, 12.89, 25.47], [-7.14, 17.03, 25.48], [-5.82, 14.82, 25.14], [-6.47, 10.67, 25.13], [-9.66, 12.13, 24.32], [-7.88, 15.03, 24.33], [-7.25, 12.08, 23.36], [-4.51, 13.95, 23.36], [-6.56, 14.17, 22.54], [-10.45, 13.53, 22.6], [-9.12, 11.33, 22.23], [-5.24, 11.97, 22.23], [-8.48, 13.44, 21.42], [-6.66, 16.33, 21.45], [-6.04, 13.3, 20.42], [-7.86, 10.4, 20.41], [-9.92, 10.66, 19.72], [-9.27, 14.77, 19.58], [-7.99, 12.53, 19.44], [-4.09, 13.16, 19.3], [-7.2, 14.61, 18.65], [-10.03, 12.77, 18.58], [-9.71, 16.8, 31.91], [-11.41, 13.79, 31.91], [-8.94, 18.83, 31.14], [0.72, 3.84, 31.2], [-11.54, 15.93, 30.92], [-7.69, 16.61, 30.91], [2.69, 3.67, 30.16], [-0.03, 1.78, 30.17], [-8.51, 17.89, 29.14], [-10.33, 15.02, 29.16], [-12.38, 15.21, 28.35], [1.84, 4.96, 28.36], [-10.41, 17.15, 28.02], [-11.04, 13.01, 28.02], [3.84, 4.88, 27.22], [1.11, 2.99, 27.23], [-11.85, 14.38, 26.28], [-9.12, 16.27, 26.28], [-11.18, 16.48, 25.47], [3.04, 6.25, 25.48], [-9.21, 18.41, 25.14], [-9.86, 14.27, 25.13], [0.51, 1.35, 24.32], [2.3, 4.25, 24.33], [-10.64, 15.67, 23.38], [-7.9, 17.55, 23.38], [-9.95, 17.76, 22.6], [-0.28, 2.74, 22.56], [-12.52, 14.9, 22.26], [-8.65, 15.56, 22.23], [1.73, 2.64, 21.46], [3.54, 5.49, 21.42], [-9.45, 16.93, 20.47], [-11.24, 14.03, 20.47], [-13.3, 14.22, 19.58], [0.93, 3.96, 19.7], [-11.36, 16.16, 19.42], [-7.46, 16.8, 19.39], [2.92, 3.81, 18.56], [0.14, 2.03, 18.66], [0.47, 6.01, 31.91], [-1.23, 3.0, 31.91], [1.24, 8.05, 31.14], [-2.67, 7.44, 31.2], [-1.36, 5.14, 30.92], [2.49, 5.83, 30.91], [-0.7, 7.26, 30.16], [-3.42, 5.38, 30.17], [1.67, 7.11, 29.14], [-0.15, 4.24, 29.16], [-2.21, 4.43, 28.35], [-1.55, 8.56, 28.36], [-0.23, 6.37, 28.02], [-0.86, 2.22, 28.02], [0.44, 8.47, 27.22], [-2.29, 6.58, 27.23], [-1.68, 3.6, 26.28], [1.06, 5.49, 26.28], [-1.0, 5.7, 25.47], [-0.35, 9.84, 25.48], [0.96, 7.63, 25.14], [0.32, 3.49, 25.13], [-2.88, 4.94, 24.32], [-1.09, 7.85, 24.33], [-0.46, 4.89, 23.36], [2.27, 6.77, 23.36], [0.21, 6.99, 22.54], [-3.68, 6.34, 22.59], [-2.35, 4.14, 22.23], [1.55, 4.79, 22.23], [-1.7, 6.26, 21.42], [0.12, 9.13, 21.43], [0.7, 6.12, 20.42], [-1.09, 3.21, 20.43], [-3.14, 3.46, 19.69], [-2.5, 7.56, 19.58], [-1.23, 5.32, 19.45], [2.69, 5.95, 19.41], [-0.44, 7.42, 18.64], [-3.25, 5.57, 18.53]], "largest_force_eV_per_A": 0.041}, "notes_on_the_results": {"warnings": ["Bi has few states at its Fermi level, which its faces, strain or doping can therefore move, and it's calculated without spin–orbit coupling. On this k-mesh its slab shows a gap of 0.21 eV, within which that level is unsure, and the standard errors allow half of it.", "The joined cell has rearranged, moving an atom of Bi in Bi by 1.6 Å, and another search could end elsewhere."]}, "run_times": ["structure search with the learned potential PET-MAD and D3 (208 atoms): 273 s on 16 vCPUs (Intel Xeon).", "r²SCAN+rVV10 relaxation of a slab in our DFT code, 3 runs (48 to 208 atoms): 89 to 1,898 s each on 16 vCPUs (AMD EPYC).", "r²SCAN+rVV10 single point of a slab in our DFT code (208 atoms): 743 s on 60 vCPUs (Intel Xeon).", "r²SCAN+rVV10 single point of a slab in our DFT code, 2 runs (48 to 160 atoms): 79 to 352 s each on 16 vCPUs (AMD EPYC)."]}